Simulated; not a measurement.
{"formula": "Ag4Bi3InS8", "space_group": "R-3m", "property": "Bader charges", "method": {"name": "r²SCAN, with Bader's analysis of the density", "program": "our DFT code", "known_error": "In our tests on over 100 crystals, our DFT code's and VASP's mean charges of an element differed by 0.01 e in the median, and by about 0.3 e at most, in perchlorates, where our DFT code's match a calculation with all the electrons."}, "notes": ["A Bader charge is not an oxidation state: in a salt it's usually smaller, and in an alloy it also counts how the atoms share the space.", "Our own script averages the atoms' charges, and gives any maximum of the density on a bond between two like atoms of a non-metal or metalloid to those atoms.", "Electrons between the atoms, as in an electride, count as an atom's unless the density has a maximum there.", "The values leave out spin–orbit coupling.", "The remaining notes are on the crystal's structure and ground state.", "r²SCAN puts Cu's and Ag's filled d levels too high, so such a compound's gap is typically 0.6 to 1.1 eV too narrow, and can close."], "structure": {"cell": {"a": 7.938, "c": 19.074}, "sites": [["Ag", "3a", 0, 0, 0], ["Ag", "9e", 0.5, 0, 0], ["Bi", "9d", 0.5, 0, 0.5], ["In", "3b", 0, 0, 0.5], ["S", "6c", 0, 0, 0.2526], ["S", "18h", 0.1592, 0.8408, 0.5831]], "relaxed_in": "r²SCAN", "starting_structure": "a calculated one from the Alexandria database"}, "values": {"mean_charges_e": {"Ag": 0.51, "Bi": 1.33, "In": 1.38, "S": -0.92}, "mean_basin_volumes_Å3": {"Ag": 18.8, "Bi": 21.4, "In": 16.0, "S": 23.9}}, "ground_state": {"method": "r²SCAN", "program": "our DFT code", "energy_above_hull_meV_per_atom": 28, "magnetic_order": "none"}, "notes_on_the_results": {"notes": ["The remaining notes are on the crystal's structure and ground state.", "The crystal's relaxation began in space group C2/m with 16 atoms in the primitive cell, and ended within 0.03 Å of the higher symmetry of space group R-3m."]}, "run_times": {"this_property": ["Our DFT code, r²SCAN single point with Bader charges (16 atoms, 700 k-points): 46 s on 16 vCPUs (AMD EPYC)."]}}